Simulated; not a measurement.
{"material": "amorphous SiZrO₄ on monolayer MoTe₂", "family": "amorphous insulators on monolayer channels", "design": {"channel": "MoTe2", "host": "Zr", "guest": "Si", "share": 0.5, "nitrogen": 0}, "what": "one periodic stack of amorphous SiZrO₄ and monolayer MoTe₂, with two interfaces", "formula": "Mo12Zr24H8O100Si24Te24", "method": "A stack is periodic, with one perfect trigonal prismatic sheet of 12 formula units between the two faces of a film of the insulator. The film was melted and quenched alone by the learned potential PET-MAD, with every mass set to 25 u, and four hydrogens on each face, which extra anions balance (two H₂O in an oxide). Restraints kept it within 21 Å, the anions apart, and each hydrogen on an anion near its face. That potential, with D3's dispersion, laid the sheet on the film and set the stack's height. Then r²SCAN+rVV10 relaxed its atoms for up to about eight steps at Γ, and r²SCAN at one other k-point lined up the sheet and the film's middle by the potentials at their atoms. The insulator's edges are medians over 6 cells of the glass alone, which PET-MAD quenched and r²SCAN relaxed. They are from PBE0 with 1/ε∞ of exact exchange, in one snapshot of PET-MAD's zero-point and 300 K vibrations. The sheet is cut from the 2H crystal, as r²SCAN+rVV10 relaxes that. Its edges are the free sheet's in HSE06, each moved as spin–orbit coupling moves r²SCAN's. The code is our DFT code, but for the crystal, the spin–orbit shifts and the glass's ε∞, which are VASP's.", "check_against_measurements": {"summary": "This method failed its check, against 20 barriers for holes by photoemission on MoS₂ and WS₂ of one or more layers. A change of insulator was 1.31 eV off (root mean square), where 0.5 was allowed and predicting no change gives 1.28. The values were 1.0 eV off, and the worst, one each of TiO₂ and ZnO, 2.5 eV. Three changes of channel on silica were 0.95 eV off, against 0.57. Six conduction edges by internal photoemission were from 0.4 eV too low to 1.4 eV too high. These figures are from before hydrogen was tethered to the anions in the melt. The channel's gap, which the barrier for electrons subtracts, is unchecked, as are the density, the permittivity and the bonds.", "properties": {}}, "caveats": ["The barriers rest on the dipoles of the film's faces, which the potential and the assumed amount of hydrogen set, and the standard errors leave that out. The potential feels no long-range field, and nothing keeps a film unpolarised. So a stack's barriers are for the film's middle, between faces whose own can differ by 2 eV. An insulator that is grown on a sheet may meet it quite differently, and its screening of the sheet's gap isn't included.", "A stack has a gap if r²SCAN gives it over 0.3 eV at its one k-point. The others are averaged in, and the mean is unsound if they are the majority.", "By our own rule, a cell is partly crystallised if its cations' strongest Bragg peak is over half a perfect crystal's. Glassy ones have 0.15 to 0.4 of it, and some lie between.", "The hybrid's gaps of these glasses can miss those of real films by about 2 eV either way. Silica's is 9.9 eV against a measured 8.9 (Afanas'ev and Stesmans, 2000).", "The quick quench leaves defects in some films, such as molecules of water, or silicon with under four anions."], "against_photoemission": "This very pair wasn't compared. In the check's SiO₂ on multilayer MoTe₂, the insulator's conduction edge over the channel's valence edge is 0.28 eV below one group's measured value. This design may miss by another amount.", "this_stack": {"electron_barrier_ev": 1.985, "hole_barrier_ev": 3.949, "r2scan_gap_at_one_k_point_ev": 1.508}, "mean_of_all_stacks": {"electron_barrier_ev": 1.732, "hole_barrier_ev": 4.203, "percent_with_a_gap": 100.0}, "partly_crystallised": false, "strongest_bragg_peak_of_the_cations": 0.165, "closest_pair_across_without_hydrogen": {"atoms": "Te–O", "angstrom": 3.01}, "hydrogens_on_no_anion": 0, "oxygens_with_two_or_more_hydrogens": 1, "silicons_with_under_four_anions": 0, "quench_ps": 13.8, "structure_from_learned_potential": {"lattice_angstrom": [[12.271, 0.0, 0.0], [-6.135, 10.627, 0.0], [0.0, 0.0, 26.562]], "sites_fractional": [["Mo", 0.1831, 0.6946, 0.0814], ["Te", 0.8481, 0.3623, 0.0137], ["Te", 0.8506, 0.3616, 0.149], ["Mo", 0.3492, 0.0291, 0.0808], ["Te", 0.0159, 0.6944, 0.0141], ["Te", 0.017, 0.6952, 0.1493], ["Mo", 0.1844, 0.1959, 0.0793], ["Te", 0.8514, 0.8606, 0.0143], ["Te", 0.8518, 0.8641, 0.1499], ["Mo", 0.3475, 0.527, 0.0813], ["Te", 0.0144, 0.1933, 0.0124], ["Te", 0.0182, 0.1956, 0.1466], ["Mo", 0.5169, 0.8661, 0.0838], ["Te", 0.1827, 0.5285, 0.013], ["Te", 0.1821, 0.5274, 0.1489], ["Mo", 0.5163, 0.3651, 0.0805], ["Te", 0.1818, 0.0262, 0.0126], ["Te", 0.1834, 0.0305, 0.1483], ["Mo", 0.6871, 0.6964, 0.0831], ["Te", 0.3504, 0.3637, 0.012], ["Te", 0.3483, 0.3609, 0.1483], ["Mo", 0.8487, 0.0273, 0.0811], ["Te", 0.5199, 0.6993, 0.0182], ["Te", 0.5156, 0.6948, 0.1496], ["Mo", 0.6823, 0.1961, 0.0817], ["Te", 0.3504, 0.8613, 0.0142], ["Te", 0.3473, 0.8626, 0.1493], ["Mo", 0.8489, 0.5287, 0.082], ["Te", 0.5161, 0.1965, 0.0133], ["Te", 0.5152, 0.1983, 0.1475], ["Mo", 0.0169, 0.8619, 0.0817], ["Te", 0.6848, 0.531, 0.0137], ["Te", 0.6821, 0.5275, 0.1504], ["Mo", 0.0164, 0.3622, 0.0803], ["Te", 0.6815, 0.0299, 0.0146], ["Te", 0.6855, 0.0313, 0.15], ["O", 0.2941, 0.2249, 0.6166], ["O", 0.4558, 0.9259, 0.5779], ["O", 0.7685, 0.7483, 0.7919], ["O", 0.0023, 0.6495, 0.5828], ["Zr", 0.5413, 0.8085, 0.9087], ["O", 0.5441, 0.6615, 0.6585], ["O", 0.0239, 0.1976, 0.3746], ["O", 0.7234, 0.9057, 0.9185], ["O", 0.6089, 0.0042, 0.4213], ["Si", 0.1306, 0.296, 0.4128], ["Si", 0.0085, 0.4713, 0.7026], ["O", 0.4444, 0.8936, 0.7812], ["Zr", 0.1275, 0.944, 0.691], ["O", 0.311, 0.0992, 0.2641], ["Si", 0.8659, 0.6988, 0.4047], ["Si", 0.4731, 0.9738, 0.8331], ["Si", 0.2497, 0.1562, 0.3052], ["O", 0.3808, 0.033, 0.8346], ["Zr", 0.6119, 0.53, 0.5301], ["O", 0.5476, 0.4676, 0.6095], ["O", 0.7363, 0.932, 0.4984], ["O", 0.2386, 0.9252, 0.5777], ["Zr", 0.0465, 0.5351, 0.4052], ["Si", 0.767, 0.3461, 0.35], ["O", 0.5261, 0.328, 0.531], ["O", 0.4684, 0.5313, 0.7559], ["O", 0.0606, 0.3687, 0.4387], ["O", 0.7449, 0.0478, 0.3401], ["O", 0.9994, 0.0018, 0.4707], ["O", 0.2388, 0.7067, 0.5839], ["O", 0.9369, 0.1569, 0.2596], ["O", 0.7121, 0.4341, 0.329], ["O", 0.93, 0.0352, 0.8312], ["O", 0.7266, 0.6138, 0.3818], ["O", 0.8501, 0.7503, 0.8771], ["Zr", 0.2632, 0.6616, 0.4932], ["O", 0.6217, 0.0804, 0.8376], ["O", 0.5113, 0.4904, 0.3272], ["O", 0.7186, 0.57, 0.7173], ["Zr", 0.8233, 0.0344, 0.5558], ["O", 0.5601, 0.1183, 0.5131], ["O", 0.1145, 0.03, 0.3187], ["O", 0.1912, 0.071, 0.8113], ["O", 0.2595, 0.4049, 0.3882], ["Zr", 0.5192, 0.4995, 0.6869], ["O", 0.6922, 0.8874, 0.6153], ["O", 0.8504, 0.0941, 0.6485], ["O", 0.0947, 0.2504, 0.6448], ["Si", 0.7765, 0.6477, 0.8327], ["O", 0.7728, 0.7376, 0.6384], ["O", 0.7118, 0.483, 0.4776], ["O", 0.2531, 0.2811, 0.2855], ["Si", 0.5372, 0.2629, 0.7381], ["O", 0.181, 0.136, 0.7041], ["O", 0.516, 0.8947, 0.333], ["O", 0.9609, 0.1995, 0.5346], ["Zr", 0.5899, 0.0743, 0.3055], ["Zr", 0.9371, 0.7735, 0.6031], ["Zr", 0.325, 0.4595, 0.3215], ["O", 0.3075, 0.8726, 0.6605], ["Si", 0.3145, 0.8587, 0.6005], ["Si", 0.1944, 0.9163, 0.5195], ["O", 0.1117, 0.477, 0.7413], ["O", 0.835, 0.3752, 0.5064], ["O", 0.5049, 0.0447, 0.24], ["Zr", 0.4488, 0.9621, 0.7139], ["O", 0.5981, 0.7758, 0.8428], ["O", 0.4602, 0.148, 0.4358], ["Zr", 0.6396, 0.2954, 0.4722], ["O", 0.3157, 0.3882, 0.6877], ["O", 0.45, 0.8882, 0.8829], ["O", 0.1595, 0.9894, 0.4095], ["O", 0.6667, 0.365, 0.765], ["O", 0.1901, 0.2943, 0.794], ["Zr", 0.799, 0.8779, 0.856], ["Si", 0.9676, 0.2167, 0.6766], ["O", 0.0443, 0.4626, 0.5827], ["Zr", 0.6017, 0.7697, 0.4706], ["Si", 0.62, 0.4806, 0.3574], ["O", 0.1796, 0.2166, 0.447], ["Zr", 0.0642, 0.1108, 0.7784], ["O", 0.6015, 0.9699, 0.6846], ["O", 0.6084, 0.6926, 0.5581], ["O", 0.5543, 0.5904, 0.473], ["O", 0.2398, 0.6419, 0.4173], ["Zr", 0.8911, 0.5602, 0.5069], ["Si", 0.5676, 0.0756, 0.5707], ["O", 0.8418, 0.7613, 0.4571], ["O", 0.7033, 0.0909, 0.5752], ["Si", 0.1464, 0.0729, 0.4535], ["Si", 0.4572, 0.2115, 0.3824], ["Zr", 0.9266, 0.2295, 0.3238], ["Si", 0.9314, 0.8682, 0.4979], ["Si", 0.3157, 0.0773, 0.7918], ["Zr", 0.4927, 0.5819, 0.8296], ["O", 0.7986, 0.6252, 0.5528], ["O", 0.2012, 0.8723, 0.3286], ["O", 0.9421, 0.3341, 0.675], ["O", 0.8941, 0.4887, 0.724], ["Si", 0.0927, 0.599, 0.6046], ["Si", 0.6467, 0.7367, 0.6149], ["Zr", 0.4722, 0.2793, 0.6031], ["O", 0.3345, 0.6244, 0.3165], ["O", 0.2896, 0.9907, 0.7403], ["O", 0.3298, 0.1942, 0.3584], ["O", 0.2236, 0.4969, 0.515], ["O", 0.0638, 0.5726, 0.4873], ["O", 0.0669, 0.9503, 0.624], ["O", 0.6388, 0.8153, 0.397], ["Zr", 0.8309, 0.7789, 0.7174], ["O", 0.0889, 0.5903, 0.6648], ["Si", 0.1121, 0.9177, 0.3542], ["Zr", 0.4521, 0.9695, 0.4557], ["O", 0.5137, 0.3214, 0.6866], ["Zr", 0.0294, 0.3785, 0.5174], ["O", 0.8444, 0.5845, 0.8013], ["O", 0.7536, 0.2471, 0.3045], ["O", 0.0377, 0.8254, 0.5153], ["O", 0.3868, 0.3781, 0.8534], ["O", 0.9729, 0.7593, 0.6804], ["O", 0.5327, 0.1549, 0.6096], ["O", 0.2654, 0.8517, 0.4926], ["O", 0.4217, 0.2242, 0.7774], ["Si", 0.7244, 0.9658, 0.6692], ["O", 0.4385, 0.6117, 0.9069], ["O", 0.4515, 0.7923, 0.4826], ["O", 0.9175, 0.3946, 0.3577], ["O", 0.928, 0.6146, 0.4262], ["O", 0.1074, 0.3912, 0.304], ["O", 0.1039, 0.6269, 0.3431], ["Zr", 0.2549, 0.4507, 0.7585], ["Si", 0.6334, 0.9334, 0.3743], ["O", 0.3195, 0.5542, 0.8182], ["Zr", 0.2865, 0.7512, 0.3487], ["O", 0.8832, 0.8829, 0.5528], ["O", 0.7155, 0.2924, 0.406], ["O", 0.5151, 0.1585, 0.3405], ["O", 0.7627, 0.8949, 0.71], ["O", 0.9767, 0.1756, 0.7325], ["O", 0.6353, 0.5473, 0.8487], ["O", 0.3553, 0.8897, 0.3986], ["O", 0.9976, 0.9298, 0.7411], ["O", 0.966, 0.8045, 0.3667], ["Si", 0.2205, 0.2476, 0.6622], ["O", 0.5498, 0.1422, 0.7267], ["Si", 0.7831, 0.5011, 0.7502], ["O", 0.2254, 0.0541, 0.5], ["O", 0.5445, 0.3618, 0.3983], ["H", 0.0224, 0.191, 0.2485], ["H", 0.4451, 0.0753, 0.241], ["H", 0.2754, 0.011, 0.274], ["H", 0.1048, 0.4688, 0.3034], ["H", 0.3477, 0.5634, 0.9067], ["H", 0.6584, 0.1407, 0.8105], ["H", 0.4334, 0.3363, 0.8447], ["H", 0.3045, 0.3305, 0.8353]]}, "structure_after_r2scan": {"lattice_angstrom": [[12.271, 0.0, 0.0], [-6.135, 10.627, 0.0], [0.0, 0.0, 26.562]], "sites_fractional": [["Mo", 0.1988, 0.7294, 0.0815], ["Te", 0.849, 0.3969, 0.0116], ["Te", 0.8517, 0.3987, 0.153], ["Mo", 0.3354, 0.0491, 0.0828], ["Te", 0.017, 0.7305, 0.0201], ["Te", 0.0175, 0.7302, 0.144], ["Mo", 0.2029, 0.2315, 0.0819], ["Te", 0.8552, 0.8986, 0.0121], ["Te", 0.8526, 0.8988, 0.1532], ["Mo", 0.3336, 0.5472, 0.0822], ["Te", 0.0183, 0.2307, 0.0202], ["Te", 0.0199, 0.2325, 0.1414], ["Mo", 0.5179, 0.9171, 0.0841], ["Te", 0.1839, 0.5638, 0.0108], ["Te", 0.1832, 0.5636, 0.1527], ["Mo", 0.5178, 0.4161, 0.082], ["Te", 0.1853, 0.0638, 0.0115], ["Te", 0.1842, 0.0647, 0.1532], ["Mo", 0.7025, 0.7325, 0.0823], ["Te", 0.3507, 0.3971, 0.0113], ["Te", 0.3512, 0.3982, 0.1534], ["Mo", 0.8353, 0.0478, 0.0818], ["Te", 0.5177, 0.7356, 0.0246], ["Te", 0.5178, 0.7312, 0.1449], ["Mo", 0.6998, 0.2315, 0.083], ["Te", 0.3513, 0.8983, 0.0122], ["Te", 0.3457, 0.8938, 0.1531], ["Mo", 0.8346, 0.5489, 0.0821], ["Te", 0.5179, 0.232, 0.0209], ["Te", 0.5175, 0.2342, 0.1439], ["Mo", 0.0191, 0.9133, 0.0826], ["Te", 0.6845, 0.5656, 0.0111], ["Te", 0.6849, 0.5655, 0.153], ["Mo", 0.0176, 0.4141, 0.0814], ["Te", 0.6841, 0.0661, 0.012], ["Te", 0.6881, 0.0657, 0.1536], ["O", 0.2958, 0.2165, 0.6161], ["O", 0.4541, 0.9154, 0.5776], ["O", 0.7685, 0.7409, 0.7913], ["O", 0.0017, 0.6398, 0.5821], ["Zr", 0.5393, 0.7988, 0.9113], ["O", 0.5451, 0.6525, 0.6599], ["O", 0.0257, 0.1913, 0.3721], ["O", 0.7204, 0.9026, 0.9181], ["O", 0.6096, 0.997, 0.4204], ["Si", 0.1293, 0.2888, 0.4114], ["Si", 0.0096, 0.4622, 0.7024], ["O", 0.44, 0.8798, 0.7795], ["Zr", 0.1297, 0.9329, 0.6903], ["O", 0.3164, 0.1018, 0.2645], ["Si", 0.8642, 0.6919, 0.4043], ["Si", 0.4692, 0.9568, 0.8325], ["Si", 0.2497, 0.1511, 0.3061], ["O", 0.3809, 0.0208, 0.8338], ["Zr", 0.6118, 0.5224, 0.5302], ["O", 0.5499, 0.4588, 0.6105], ["O", 0.7353, 0.9223, 0.4981], ["O", 0.2391, 0.9179, 0.5755], ["Zr", 0.0454, 0.5282, 0.404], ["Si", 0.7657, 0.339, 0.3506], ["O", 0.5283, 0.3201, 0.5316], ["O", 0.4676, 0.5199, 0.7569], ["O", 0.058, 0.3599, 0.4375], ["O", 0.7471, 0.0438, 0.3394], ["O", 0.9971, 0.9942, 0.4707], ["O", 0.2374, 0.6985, 0.5835], ["O", 0.9266, 0.1529, 0.2568], ["O", 0.711, 0.4278, 0.3307], ["O", 0.9278, 0.0233, 0.8295], ["O", 0.7241, 0.6075, 0.3823], ["O", 0.844, 0.7397, 0.8772], ["Zr", 0.2621, 0.6538, 0.4914], ["O", 0.6193, 0.0602, 0.837], ["O", 0.5089, 0.4826, 0.3283], ["O", 0.7204, 0.5614, 0.7169], ["Zr", 0.8224, 0.025, 0.5555], ["O", 0.559, 0.1084, 0.5132], ["O", 0.1143, 0.0235, 0.3183], ["O", 0.1911, 0.0601, 0.8112], ["O", 0.2595, 0.3997, 0.3882], ["Zr", 0.5195, 0.4901, 0.6883], ["O", 0.6919, 0.8778, 0.6154], ["O", 0.8504, 0.0859, 0.648], ["O", 0.0953, 0.2398, 0.644], ["Si", 0.7751, 0.6391, 0.8319], ["O", 0.7736, 0.7291, 0.6386], ["O", 0.712, 0.4751, 0.4776], ["O", 0.2519, 0.2759, 0.2873], ["Si", 0.5385, 0.2536, 0.7391], ["O", 0.1822, 0.1252, 0.7032], ["O", 0.518, 0.892, 0.3309], ["O", 0.9586, 0.1903, 0.5338], ["Zr", 0.5901, 0.0714, 0.3035], ["Zr", 0.9374, 0.7644, 0.6031], ["Zr", 0.3225, 0.4536, 0.3209], ["O", 0.303, 0.8673, 0.6594], ["Si", 0.3123, 0.8505, 0.5996], ["Si", 0.1934, 0.9085, 0.5177], ["O", 0.1128, 0.4676, 0.741], ["O", 0.8349, 0.3675, 0.5068], ["O", 0.5109, 0.058, 0.2383], ["Zr", 0.4472, 0.9526, 0.7132], ["O", 0.5959, 0.7622, 0.8444], ["O", 0.4599, 0.14, 0.4361], ["Zr", 0.6393, 0.2868, 0.473], ["O", 0.3154, 0.3769, 0.688], ["O", 0.4428, 0.8703, 0.8821], ["O", 0.1553, 0.9794, 0.4093], ["O", 0.6684, 0.357, 0.7654], ["O", 0.1903, 0.2826, 0.7944], ["Zr", 0.7952, 0.8688, 0.857], ["Si", 0.9689, 0.2078, 0.676], ["O", 0.0451, 0.4534, 0.5819], ["Zr", 0.6021, 0.7627, 0.4678], ["Si", 0.6175, 0.4732, 0.3585], ["O", 0.1763, 0.2089, 0.4463], ["Zr", 0.0638, 0.0996, 0.7784], ["O", 0.6009, 0.9615, 0.6839], ["O", 0.6077, 0.6813, 0.5594], ["O", 0.5562, 0.5843, 0.4729], ["O", 0.2378, 0.6342, 0.4161], ["Zr", 0.8904, 0.5525, 0.5063], ["Si", 0.5662, 0.0653, 0.5709], ["O", 0.8407, 0.7542, 0.4569], ["O", 0.7019, 0.0804, 0.5754], ["Si", 0.1438, 0.0653, 0.4527], ["Si", 0.4565, 0.2044, 0.3829], ["Zr", 0.9262, 0.2236, 0.3219], ["Si", 0.9301, 0.8605, 0.4979], ["Si", 0.3163, 0.0673, 0.7919], ["Zr", 0.4897, 0.5692, 0.832], ["O", 0.799, 0.6182, 0.5524], ["O", 0.1984, 0.864, 0.3285], ["O", 0.9437, 0.3255, 0.6744], ["O", 0.895, 0.479, 0.7241], ["Si", 0.0921, 0.5894, 0.604], ["Si", 0.6468, 0.727, 0.6159], ["Zr", 0.474, 0.2713, 0.6036], ["O", 0.3333, 0.6204, 0.316], ["O", 0.291, 0.9828, 0.7399], ["O", 0.3278, 0.1857, 0.3598], ["O", 0.2209, 0.4889, 0.5134], ["O", 0.062, 0.564, 0.4862], ["O", 0.0694, 0.9405, 0.6234], ["O", 0.6394, 0.8097, 0.3948], ["Zr", 0.8317, 0.7713, 0.7178], ["O", 0.0888, 0.5811, 0.6643], ["Si", 0.1096, 0.9104, 0.3535], ["Zr", 0.4526, 0.9616, 0.4545], ["O", 0.5146, 0.312, 0.6875], ["Zr", 0.027, 0.3694, 0.5161], ["O", 0.8474, 0.5799, 0.8004], ["O", 0.7536, 0.2425, 0.3048], ["O", 0.0365, 0.817, 0.5146], ["O", 0.3846, 0.3651, 0.8558], ["O", 0.9735, 0.7498, 0.6796], ["O", 0.5308, 0.1434, 0.6104], ["O", 0.2635, 0.8433, 0.4905], ["O", 0.4226, 0.2147, 0.7782], ["Si", 0.7244, 0.9577, 0.6689], ["O", 0.4537, 0.6029, 0.9099], ["O", 0.4508, 0.7831, 0.4811], ["O", 0.9164, 0.3879, 0.3579], ["O", 0.9264, 0.6077, 0.4256], ["O", 0.1079, 0.3878, 0.3046], ["O", 0.1012, 0.6197, 0.3421], ["Zr", 0.2551, 0.4395, 0.7592], ["Si", 0.6348, 0.929, 0.3723], ["O", 0.3179, 0.5415, 0.819], ["Zr", 0.2841, 0.745, 0.3468], ["O", 0.8831, 0.8745, 0.5531], ["O", 0.7148, 0.2845, 0.4067], ["O", 0.5164, 0.1543, 0.3407], ["O", 0.7641, 0.8876, 0.7097], ["O", 0.9784, 0.1664, 0.7318], ["O", 0.6342, 0.5339, 0.8455], ["O", 0.3571, 0.8825, 0.3974], ["O", 0.9993, 0.9197, 0.7405], ["O", 0.9629, 0.7971, 0.3658], ["Si", 0.2212, 0.2374, 0.6619], ["O", 0.55, 0.1318, 0.7279], ["Si", 0.7846, 0.4931, 0.7502], ["O", 0.2235, 0.0465, 0.4989], ["O", 0.543, 0.3546, 0.3995], ["H", 0.998, 0.1843, 0.2342], ["H", 0.4563, 0.0952, 0.2385], ["H", 0.2808, 0.0121, 0.271], ["H", 0.1049, 0.4652, 0.3025], ["H", 0.3773, 0.542, 0.9268], ["H", 0.6589, 0.1198, 0.8102], ["H", 0.4317, 0.3235, 0.8472], ["H", 0.3027, 0.3179, 0.8374]]}, "definitions": "The barrier for holes is the channel's valence edge less the insulator's, and that for electrons is the insulator's conduction edge less the channel's. By our own rule, the glass's valence edge passes over one filled level for every 20 anions, which in oxides usually puts it 0.2 to 0.7 eV under the highest, and with nitrogen can put it further. Its conduction edge passes over up to as many empty levels that are spread over fewer than ten atoms.", "run_times": ["r²SCAN and HSE06 on the channel in our DFT code, 2 runs (3 to 12 atoms): 17 to 235 s each on 16 vCPUs (AMD EPYC, Intel Xeon).", "melt, quench and vibrations of the glass with PET-MAD, 6 runs (108 atoms): 3,154 to 3,234 s each on 4 vCPUs (AMD EPYC).", "r²SCAN relaxation of the glass in our DFT code, 6 runs (108 atoms): 109 to 678 s each on 16 vCPUs (AMD EPYC, Intel Xeon).", "levels of the glass in our DFT code, once with HSE06 and twice with dielectric-dependent PBE0, 6 runs (108 atoms): 219 to 726 s each on 16 vCPUs (AMD EPYC, Intel Xeon).", "melt and quench of the film with PET-MAD, 16 runs (156 atoms): 1,976 to 2,989 s each on 4 vCPUs (AMD EPYC).", "relaxation of the sheet on the film with PET-MAD and D3, 16 runs (192 atoms): 530 to 849 s each on 4 vCPUs (AMD EPYC).", "r²SCAN+rVV10 relaxation of the stack in our DFT code, 16 runs (192 atoms): 101 to 195 s each on 16 vCPUs (AMD EPYC, Intel Xeon)."]}